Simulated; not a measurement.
{"step": "Mo(PF)F2* → MoF2* + PF*", "face": "Mo(110)", "about": "Part of a network of reactions for the thermal atomic layer deposition of Mo on itself. The slab was cut from the crystal at rev-vdW-DF2's lattice (a = 3.149 Å), and is 6.7 Å thick, with its lowest 50% of atoms held. In rev-vdW-DF2's tests of this slab with Cl, CO and an adatom, a finer k-mesh than the energies' moved an energy of adsorption by up to 0.03 eV (1.5%), a wider cell (where the site was the same) by 0.02 eV (0.8%), and more held layers by 0.02 eV (0.9%), where the percentages are of those energies' mean size. ", "method": "Plane-wave PAW DFT in our DFT code. rev-vdW-DF2 made the structures and vibrations, from starts that learned potentials proposed, and r²SCAN+rVV10, optB88-vdW and RPBE are single points on those structures. optB88-vdW is close kin to rev-vdW-DF2, so their agreement shows little, and RPBE has no dispersion, so it binds large fragments too weakly. A star marks what is adsorbed. Each fragment is alone in its cell on a clean face, where a film that grows is crowded and rough. Energies are electronic, with no zero-point energy unless they say so. The slab is Mo64, with its lowest 32 atoms held, in a cell of 1.12 nm² by 22.5 Å, with a dipole correction. Its k-mesh is 2×2 shifted for structures and 3×3 for energies, which are extrapolated from a Gaussian smearing of 0.2 eV. Each energy had a search for lower electronic states. rev-vdW-DF2's also tested for a magnet, and the other methods have spin only where it found one. Wavenumbers are with the slab held still, so by the reduced mass the stretch of a bond to one of its atoms is too low, by up to about half where that atom is much the lighter. Reactants and products are each at their lowest found, and apart, from runs that aren't among those timed here. Atoms count as bonded within 1.22 times the sum of their covalent radii plus 0.1 Å, and hollows of different stacking aren't told apart.", "search": "The learned potential PET-MAD began 18 scans and 40 guesses with the bonds half made, and refined the lowest, which it also tried at 24 other places. Another learned potential climbed from 32 copies of the lowest tops. DFT tried 1 of the lowest paths, and a lower one may exist. Moves between sites and conformers are taken to be faster than the step. One calculator jumped between all these structures, which is the likely cause of any warning on its trajectory's energy.", "known_errors": ["Against 15 barriers of small molecules on Ru, Rh, Ir and NiAl, derived from measurements (three are those of functionals that match molecular beams, one of them RPBE), the mean absolute error was 0.41 eV (46% of the mean size) in rev-vdW-DF2, 0.50 (55%) in r²SCAN+rVV10, 0.35 (39%) in optB88-vdW and 0.16 (18%) in RPBE. On average rev-vdW-DF2 put the 7 from the gas 0.56 eV (77%) too low, the 5 splittings on the surface 0.29 eV (31%) too low and the 3 recombinations 0.28 eV (22%) too high. In rev-vdW-DF2, 29 differences between them of over 0.2 eV (0.87 on average) were 58% off, and 86% had the right sign. So rev-vdW-DF2 missed our pass mark (0.2 eV and 25%, with differences under 50% off and 85% right in sign). RPBE met it. Trends between faces are barely tested. No measured case had a halogen, a precursor or a large ligand, or was on Mo or a silicide.", "In all 26 whole reactions that were checked against tabulated enthalpies (of metal halides, carbonyls and RuO₄), all four methods put the way from the gaseous precursor to the film too far uphill, by a mean 1.6 to 1.9 eV a molecule (47% to 57% of the mean size). Their spread doesn't show this error, and how it's shared among the steps is unknown.", "A random 162 steps were searched again on PET-MAD alone, about three times as hard and from another seed. In rev-vdW-DF2 its top was over 0.1 eV lower (about 14% of a typical barrier) in 24, and that much higher in 11. Only 10 of the lower ones were converged saddles that lead to the products, and those were at most 0.5 eV lower.", "As a test of the program alone, VASP made r²SCAN+rVV10 single points on the same structures for 1099 steps of smaller fragments without spin. Its barriers differed from our DFT code's by a mean 0.004 eV (0.6% of their mean size), and by at most 0.03."], "outcome": "The top is a saddle that was converged on DFT's forces, with a negative curvature along its mode. DFT relaxations from its two sides gave the structures before and after it. Those could stop at 0.05 eV/Å, so either may be a shelf and no true minimum.", "top_above_the_reactants_eV": {"rev-vdW-DF2": 0.39, "r²SCAN+rVV10": 0.4, "optB88-vdW": 0.38, "RPBE": 0.42, "range": "0.04 eV, 10% of their mean size (0.02 eV without RPBE)"}, "reaction_energy_eV": {"rev-vdW-DF2": -0.41, "r²SCAN+rVV10": -0.45, "optB88-vdW": -0.45, "RPBE": -0.28, "range": "0.17 eV, 43% of their mean size (0.04 eV without RPBE)", "signs": "agree"}, "rates": {"about": "By transition-state theory, at kT/h over the highest in free energy of the top and the two sides, with no tunnelling, diffusion or count of equivalent paths. Where two fragments meet, a constant is per site, and is to be multiplied by both coverages. The adsorbate's atoms vibrate harmonically on a rigid slab, with imaginary modes and those under 50 cm⁻¹ raised to that, which understates the entropy of what is loosely bound.", "°C": [200, 300, 400], "forward": {"rev-vdW-DF2_zero_point_change_to_the_top_eV": -0.01, "rev-vdW-DF2_prefactor_over_the_top_at_300_°C_per_s": "2.7e+12", "log10_rate_constant_per_s": {"rev-vdW-DF2": [8.3, 9.1, 9.6], "r²SCAN+rVV10": [8.2, 9.0, 9.5], "optB88-vdW": [8.5, 9.2, 9.7], "RPBE": [8.1, 8.9, 9.4], "range": [0.4, 0.3, 0.3], "range_without_RPBE": [0.3, 0.2, 0.2]}}, "backward": {"rev-vdW-DF2_zero_point_change_to_the_top_eV": -0.02, "rev-vdW-DF2_prefactor_over_the_top_at_300_°C_per_s": "1.6e+13", "log10_rate_constant_per_s": {"rev-vdW-DF2": [4.8, 6.3, 7.4], "r²SCAN+rVV10": [4.3, 5.9, 7.0], "optB88-vdW": [4.6, 6.2, 7.2], "RPBE": [6.0, 7.3, 8.2], "range": [1.7, 1.4, 1.2], "range_without_RPBE": [0.5, 0.4, 0.4]}}}, "in_rev-vdW-DF2": {"apart": {"Mo(PF)F2*": "Mo to 4 Mo; F to 1 Mo; P to 3 Mo", "MoF2*": "Mo to 4 Mo; F to 1 Mo (×2)", "PF*": "P to 4 Mo"}, "along_the_path": {"before": {"eV_against_the_top_on_the_structures_mesh": -0.17, "parting_Mo1–P5_Å": 2.39, "bonded": "Mo to 4 Mo; F to 1 Mo; P to 3 Mo"}, "top": {"eV_against_the_top_on_the_structures_mesh": 0.0, "parting_Mo1–P5_Å": 2.86, "bonded": "Mo to 3 Mo; F to 1 Mo; P to 4 Mo"}, "after": {"eV_against_the_top_on_the_structures_mesh": -0.21, "parting_Mo1–P5_Å": 3.6, "bonded": "Mo to 4 Mo; F to 1 Mo; P to 4 Mo"}}, "at_the_top": {"bonds_to_the_slab_Å": {"Mo1–Mo(s)": [2.45, 2.59, 2.88], "F3–Mo(s)": [2.19], "P5–Mo(s)": [2.38, 2.39, 2.6, 2.94]}, "own_bonds_Å": {"Mo1–F2": 1.88, "Mo1–F3": 2.01, "Mo1–P5": 2.86, "F4–P5": 1.63}, "bader_charge_e": -1.05, "bader_charges_e": {"Mo1": 0.98, "F2": -0.63, "F3": -0.7, "F4": -0.79, "P5": 0.08}, "work_function_eV": {"clean": 4.84, "with_it": 5.28}, "d_band_centre_of_the_bonded_atoms_when_clean_eV": -0.21, "largest_move_of_a_slab_atom_Å": 0.11, "wavenumbers_cm-1": "49i 60 82 94 113 120 121 173 200 249 257 276 456 619 730", "structure_Å": "Mo1 0.00 0.00 2.07; F2 -0.08 1.40 3.32; F3 -0.46 -1.95 2.25; F4 3.00 -0.47 3.35; P5 2.80 -0.49 1.73; Mo(s) -0.67 -1.96 0.07; Mo(s) -1.56 0.65 0.11; Mo(s) 1.21 0.70 0.06; Mo(s) 2.06 -1.97 0.01; Mo(s) 4.79 -1.91 0.10; Mo(s) 3.96 0.69 0.02"}}, "run_times": ["a search for a fragment's poses with the learned potential PET-MAD (69 atoms): 481 s on 16 vCPUs (AMD EPYC).", "a search for a step's saddles with the learned potential PET-MAD (69 atoms): 951 s on 16 vCPUs (AMD EPYC).", "rev-vdW-DF2 search for a saddle and its ends in our DFT code, with the learned potential PET-MAD choosing the steps (69 atoms): 616 s on 16 vCPUs (AMD EPYC).", "rev-vdW-DF2 relaxation of a slab in our DFT code (64 atoms): 29 s on 16 vCPUs (AMD EPYC).", "rev-vdW-DF2 single point on a slab in our DFT code, with a search for lower electronic states, 3 runs (64 to 69 atoms): 19 to 432 s each on 16 vCPUs (AMD EPYC).", "r²SCAN+rVV10 single point on a slab in our DFT code, with a search for lower electronic states, 2 runs (64 to 69 atoms): 123 to 261 s each on 16 vCPUs (AMD EPYC).", "optB88-vdW single point on a slab in our DFT code, with a search for lower electronic states, 2 runs (64 to 69 atoms): 37 to 66 s each on 16 vCPUs (AMD EPYC).", "RPBE single point on a slab in our DFT code, with a search for lower electronic states, 2 runs (64 to 69 atoms): 32 to 68 s each on 16 vCPUs (AMD EPYC, Intel Xeon).", "searches for saddles and their ends with a learned potential, and not DFT (69 atoms): 17 s on one shared H100.", "rev-vdW-DF2 force constants of an adsorbate by finite differences in our DFT code (69 atoms): 689 s on 16 vCPUs (AMD EPYC)."]}